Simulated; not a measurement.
{"material": "amorphous Si₅₅La₃₅Al₁₀ oxynitride with 34% N", "family": "silicate glasses and oxynitrides", "design": {"base": "Si", "second": "La", "second_percent": 35, "third": "Al", "third_percent": 10, "fourth": null, "fourth_percent": 0, "nitrogen": 34}, "nominal_atomic_percent": {"Al": 3.97, "La": 13.9, "N": 20.49, "O": 39.78, "Si": 21.85}, "method": "One cell of this glass, which learned potentials quenched from the melt and DFT then relaxed. One cell's values scatter about the glass's. Springs kept the hot anions from pairing. So fast a quench leaves more disorder than a real glass has, and the composition may really crystallise or unmix. VASP then calculated the cells in r²SCAN+rVV10 at one k-point, without spin. A cell counts as relaxed if no force is over 0.15 eV/Å. A learned potential proposes how the ions follow a strain or a field, and directions in which it slides are pinned. That can leave one cell's modulus a fifth too high. The moduli are Voigt's averages, an upper bound. Neighbours are counted within 1.32 times the cation's usual distance to its three nearest anions, and their means are over the cations. The mean bond length averages each kind of bond's median. The formation energy is from the elements' crystals and molecules, whose runs had their own cutoff and k-meshes, with no correction. The electrons' responses are plain r²SCAN's. The spectrum is of independent electrons on a finer mesh, with the empty bands raised by HSE06's shift. Tauc's line is fitted where α is 30,000 to 200,000 per cm, and no gap is given where it ends well below the cells' lowest transitions. The index is at 633 nm, from ε∞ in a finite field, with that spectrum's dispersion.", "check_against_measurements": {"summary": "Against measurements on dense films and bulk glasses of oxides and oxynitrides, this method's mean error, and its root-mean-square error in a change, were: density 1% low and 5% (45 cases); Young's modulus 18% low and 21% (29 cases); index 1% high and 3% (34 cases); dielectric constant κ 3% low and 37% (76 cases); Tauc gap 13% low and 23% (31 cases, and 1 with no value). Over amorphous materials of all sorts, they were 1% high and 2% for 50 bond lengths, and 1% high and 13% for 53 coordination numbers. No formation energy or thermal conductivity was compared.", "properties": {"density": {"bar": "met", "least_change_taken_as_resolved": "12%"}, "Young's modulus": {"bar": "missed, with an error in a change of 21% (23% among films), against a bar of 11% and 64% for predicting no change", "least_change_taken_as_resolved": "26%"}, "refractive index": {"bar": "missed, with an error in a change of 4.1% among films, against a bar of 3.5% and 19% for predicting no change", "least_change_taken_as_resolved": "7%"}, "dielectric constant κ": {"bar": "missed, with an error in a change of 37% (45% among films), against a bar of 15% and 90% for predicting no change", "least_change_taken_as_resolved": "45%"}, "Tauc gap": {"bar": "missed, with an error in a change of 23%, against a bar of 9% and 39% for predicting no change", "least_change_taken_as_resolved": "26%"}, "mean bond length": {"bar": "missed, with an error in a change of 2.7% among films, against a bar of 2% and 22% for predicting no change", "least_change_taken_as_resolved": "4%"}, "mean coordination number": {"bar": "missed, with an error in a change of 13% (15% among films), against a bar of 10% and 69% for predicting no change", "least_change_taken_as_resolved": "17%"}}}, "atoms_in_the_cell": {"Al": 4, "La": 14, "N": 20, "O": 39, "Si": 21}, "density_g_per_cm3": 4.522, "youngs_modulus_gpa": 122.044, "mean_coordination": 5.205, "mean_bond_length_angstrom": 2.133, "formation_energy_ev_per_atom": -2.637, "static_dielectric_constant": 14.498, "refractive_index": 1.957, "tauc_gap_ev": 4.622, "bulk_modulus_gpa": 98.987, "shear_modulus_gpa": 47.139, "electronic_dielectric_constant": 3.729, "hse06_gap_between_levels_at_gamma_ev": 4.479, "failures": [], "structure_from_the_learned_potential": {"cubic_cell_side_angstrom": 10.927, "positions_angstrom": {"Al": [[1.579, 2.51, 5.193], [0.997, 10.243, 0.615], [3.727, 3.785, 9.847], [3.636, 2.866, 7.252]], "La": [[8.229, 0.178, 9.435], [7.515, 5.902, 10.508], [0.478, 8.073, 6.406], [9.431, 0.354, 2.349], [5.764, 9.76, 1.174], [2.48, 1.835, 1.592], [1.537, 0.904, 8.579], [0.068, 7.482, 9.991], [5.264, 5.8, 7.439], [1.546, 8.174, 2.769], [8.794, 2.605, 5.755], [10.18, 5.203, 2.138], [7.503, 7.78, 4.43], [3.305, 10.744, 5.185]], "N": [[10.16, 3.801, 0.228], [2.43, 1.719, 6.568], [3.18, 6.03, 2.653], [5.613, 6.626, 1.305], [7.132, 1.819, 7.685], [9.138, 6.917, 0.787], [3.753, 0.033, 10.827], [3.213, 4.447, 8.111], [3.467, 5.41, 10.817], [1.591, 9.59, 9.886], [5.514, 4.526, 3.399], [2.902, 3.611, 4.358], [7.02, 9.583, 7.963], [1.62, 4.146, 1.985], [7.623, 4.465, 7.31], [5.178, 8.43, 6.23], [10.44, 9.31, 1.119], [10.919, 3.389, 5.221], [0.813, 5.84, 4.131], [5.084, 2.891, 6.024]], "O": [[4.401, 2.619, 0.198], [1.155, 6.557, 0.982], [7.842, 9.323, 0.154], [1.28, 0.933, 4.254], [2.187, 10.107, 1.978], [7.739, 4.036, 1.376], [5.508, 6.817, 9.561], [6.752, 0.945, 5.108], [9.605, 8.831, 8.354], [10.704, 2.37, 8.853], [9.691, 0.628, 4.813], [3.851, 8.26, 0.041], [5.616, 3.962, 9.021], [8.638, 1.498, 0.532], [9.662, 5.804, 6.013], [5.123, 7.32, 3.845], [4.803, 1.874, 3.561], [6.979, 0.583, 2.411], [7.884, 3.051, 3.736], [4.031, 1.902, 8.778], [1.096, 5.45, 6.7], [0.761, 4.948, 9.271], [5.115, 10.285, 3.623], [2.756, 8.415, 4.938], [0.203, 9.387, 4.278], [3.829, 6.1, 5.712], [0.515, 0.979, 0.865], [8.22, 8.938, 2.623], [9.321, 6.077, 8.783], [7.68, 7.085, 7.126], [1.916, 2.918, 10.257], [0.741, 10.446, 6.5], [8.956, 8.824, 5.905], [7.914, 3.347, 9.802], [6.178, 0.682, 10.261], [4.171, 9.437, 8.594], [1.875, 7.067, 8.335], [7.972, 5.688, 3.409], [5.049, 0.162, 6.843]], "Si": [[0.176, 10.834, 5.009], [8.937, 8.533, 1.163], [8.668, 3.067, 0.291], [2.142, 4.881, 3.491], [5.408, 9.531, 7.481], [2.367, 5.446, 1.159], [8.292, 8.657, 7.396], [4.6, 3.336, 4.384], [4.683, 1.287, 10.193], [7.01, 3.343, 8.435], [3.282, 9.525, 10.008], [6.005, 0.719, 3.652], [4.15, 7.579, 5.22], [1.859, 5.444, 8.136], [4.885, 6.065, 2.737], [8.664, 5.756, 7.367], [5.998, 1.48, 6.498], [4.556, 6.736, 10.876], [0.364, 3.47, 9.924], [0.153, 5.014, 5.469], [7.216, 4.301, 3.007]]}}, "structure_relaxed_by_dft": {"cubic_cell_side_angstrom": 10.92, "positions_angstrom": {"Al": [[1.552, 2.514, 5.146], [0.985, 10.261, 0.623], [3.752, 3.792, 9.843], [3.619, 2.874, 7.242]], "La": [[8.225, 0.19, 9.439], [7.526, 5.925, 10.491], [0.54, 7.992, 6.342], [9.452, 0.358, 2.392], [5.759, 9.734, 1.191], [2.487, 1.851, 1.616], [1.563, 0.889, 8.581], [0.068, 7.502, 9.966], [5.273, 5.785, 7.418], [1.545, 8.174, 2.731], [8.774, 2.618, 5.759], [10.179, 5.198, 2.143], [7.499, 7.799, 4.453], [3.299, 10.724, 5.165]], "N": [[10.155, 3.801, 0.247], [2.385, 1.754, 6.556], [3.184, 6.042, 2.637], [5.611, 6.65, 1.287], [7.12, 1.819, 7.695], [9.136, 6.905, 0.804], [3.732, 0.051, 10.822], [3.222, 4.448, 8.121], [3.461, 5.422, 10.796], [1.58, 9.594, 9.896], [5.507, 4.526, 3.378], [2.898, 3.601, 4.322], [7.005, 9.6, 7.951], [1.61, 4.168, 1.985], [7.622, 4.464, 7.32], [5.16, 8.413, 6.233], [10.41, 9.327, 1.084], [10.875, 3.389, 5.062], [0.827, 5.891, 4.141], [5.07, 2.896, 6.02]], "O": [[4.406, 2.628, 0.201], [1.153, 6.563, 0.957], [7.793, 9.268, 0.152], [1.277, 0.917, 4.236], [2.184, 10.119, 1.986], [7.747, 4.053, 1.385], [5.504, 6.813, 9.532], [6.757, 0.957, 5.118], [9.563, 8.886, 8.427], [10.684, 2.314, 8.884], [9.704, 0.617, 4.915], [3.843, 8.262, 0.035], [5.62, 3.978, 9.038], [8.639, 1.496, 0.561], [9.654, 5.792, 6.002], [5.139, 7.32, 3.841], [4.809, 1.868, 3.562], [7.001, 0.568, 2.424], [7.864, 3.042, 3.736], [4.046, 1.904, 8.763], [1.084, 5.278, 6.683], [0.758, 4.912, 9.272], [5.124, 10.272, 3.632], [2.756, 8.395, 4.904], [0.175, 9.376, 4.229], [3.827, 6.077, 5.686], [0.508, 0.999, 0.928], [8.211, 8.929, 2.629], [9.351, 6.092, 8.759], [7.662, 7.09, 7.147], [1.916, 2.896, 10.262], [0.858, 10.359, 6.464], [9.0, 8.785, 5.94], [7.916, 3.343, 9.809], [6.173, 0.678, 10.269], [4.141, 9.45, 8.578], [1.802, 7.034, 8.238], [7.961, 5.695, 3.434], [5.027, 0.165, 6.825]], "Si": [[0.198, 10.795, 5.018], [8.919, 8.529, 1.164], [8.662, 3.064, 0.307], [2.146, 4.899, 3.488], [5.395, 9.527, 7.474], [2.363, 5.452, 1.147], [8.291, 8.669, 7.42], [4.593, 3.34, 4.377], [4.679, 1.288, 10.192], [7.009, 3.342, 8.446], [3.27, 9.534, 10.008], [6.019, 0.719, 3.658], [4.154, 7.566, 5.206], [1.834, 5.393, 8.114], [4.892, 6.077, 2.719], [8.657, 5.76, 7.359], [5.984, 1.487, 6.505], [4.555, 6.739, 10.856], [0.36, 3.438, 9.943], [0.134, 4.994, 5.42], [7.208, 4.306, 3.01]]}}, "run_times": ["melt and quench on the learned potential PET-MAD-S 1.6 (with VASP's single points, to correct its pressure), 6 runs (98 to 101 atoms): 6,714 to 7,784 s each on 4 vCPUs (AMD EPYC).", "r²SCAN+rVV10 relaxation in VASP, 6 runs (98 to 101 atoms): 609 to 1,370 s each on 16 vCPUs (AMD EPYC).", "r²SCAN response to a field in VASP, 4 runs (98 to 101 atoms): 1,846 to 5,450 s each on 16 vCPUs (AMD EPYC).", "r²SCAN+rVV10 force constants in VASP, 4 runs (98 to 101 atoms): 630 to 1,863 s each on 16 vCPUs (AMD EPYC, Intel Xeon).", "r²SCAN+rVV10 elastic constants in VASP, 6 runs (98 to 101 atoms): 1,022 to 2,632 s each on 16 vCPUs (AMD EPYC, Intel Xeon).", "HSE06 levels in VASP, 4 runs (98 to 101 atoms): 171 to 1,040 s each on 16 vCPUs (AMD EPYC).", "r²SCAN optical spectrum in VASP, 4 runs (98 to 101 atoms): 939 to 1,071 s each on 16 vCPUs (AMD EPYC, Intel Xeon)."]}